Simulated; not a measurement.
{"formula": "CaSn3Te4", "space_group": "I4/mmm", "property": "refractive index and optical absorption", "method": {"name": "r²SCAN+rVV10 by independent particles, moved to HSE06's gap, without excitons, local fields, phonons or spin–orbit coupling", "program": "dft", "known_error": "In our test on PbTe, whose gap spin–orbit coupling nearly closes, this method falsely made it a solar cell of 28% efficiency."}, "notes": ["Coordinates of k are in the reciprocal axes of the conventional cell.", "The remaining notes are on the crystal's structure and ground state.", "With spin–orbit coupling a gap in r²SCAN+rVV10 is usually too narrow, so it needn't be nearer the real one than the gap without."], "caution": "Some of these results are doubtful; see the notes after them.", "values": {"refractive_index_at_long_wavelengths": 5.38, "electronic_permittivity": 29.0, "refractive_index_at_589_nm": 3.27, "refractive_index_at_589_nm_by_polarisation": {"across c": 3.14, "along c": 3.71}, "birefringence_at_long_wavelengths": 0.844, "birefringence_at_589_nm": 0.568, "abbe_number": null, "onset_of_direct_absorption_at_1_per_μm_eV": 0.55, "onset_above_band_gap_eV": 0.15, "onset_of_direct_absorption_at_10_per_μm_eV": 1.05, "direct_absorption_at_589_nm_per_μm": 99, "efficiency_of_an_ideal_solar_cell_0.5_μm_thick_by_direct_absorption_percent": 9.1}, "structure": {"cell": {"a": 6.34, "c": 12.72}, "sites": [["Ca", "2a", 0, 0, 0], ["Sn", "2b", 0, 0, 0.5], ["Sn", "4d", 0, 0.5, 0.25], ["Te", "4c", 0, 0.5, 0], ["Te", "4e", 0, 0, 0.2502]], "relaxed_in": "r²SCAN+rVV10", "starting_structure": "a calculated one from the Open Quantum Materials Database"}, "ground_state": {"method": "r²SCAN+rVV10", "program": "dft", "energy_above_hull_meV_per_atom": 14, "magnetic_order": "none"}, "notes_on_the_results": {"notes": ["Spin–orbit coupling takes much of HSE06's gap, so this spectrum, which lacks it, may be far from the real one.", "Every transition is moved up by 0.14 eV, which makes the least direct gap 0.40 eV, as in HSE06. That is also its band gap.", "The transition across r²SCAN+rVV10's least direct gap, at the zone-boundary point k = (0.5, 0.5, 0), is allowed: its Kane energy 2|p|²/m is 3.96 eV, as a mean over polarisations (2.5 across c and 6.9 along c). That is summed over the 2 transitions within about 0.03 eV of the lowest. Another strong transition lies only 0.15 eV higher, and isn't counted.", "The polarisations' onsets lie close together: their spread, from where one reaches 1 per μm to where all do, is 0.06 eV.", "Up to 7 eV, the mean ε₂, smoothed, has a peak of 53 at 1.8 eV.", "Light of 589 nm lies above the direct gap, so the index there is the real part of a complex one, which we haven't tested and which can change fast with the wavelength. The mean index doesn't rise from 656 nm to 486, where it is 5.42 and 3.32, so it has no Abbe number.", "Sunlight (AM1.5G) offers 67.0 mA/cm² above the band gap of 0.40 eV, of which a film 500 nm thick on a mirror, with no reflection at its front, absorbs 64.5. With only the radiative loss of a perfect absorber with that gap, a film's efficiency would be 9.1%.", "Spin–orbit coupling, which is left out, narrows the least direct gap by 0.27 eV, and may move the onsets by as much. A solar cell's efficiency could be far from this one.", "Spin–orbit coupling may invert these bands, which would make this spectrum's edge false.", "The onsets share the error of HSE06's gap. In our tests on 27 semiconductors to which it gave under 1 eV, HSE06 missed the measured gap by 0.2 eV on average.", "The remaining notes are on the crystal's structure and ground state.", "The crystal's relaxation began in space group Cmcm with 16 atoms in the primitive cell, and ended within 0.03 Å of the higher symmetry of space group I4/mmm.", "In r²SCAN+rVV10, a gap as narrow as this crystal's is often half the real one, or less."]}, "run_times": {"this_property": ["HSE06 single point with band energies, 3 runs (8 atoms, 75 k-points): from 29 s (bands at 3 k-points) to 33 s (bands at 4 k-points) on 16 vCPUs (AMD EPYC), summing to 92 s.", "r²SCAN+rVV10 single point with independent-particle optics, 2 runs (8 atoms, 128 k-points): 32 s (1 k-point for the optics, 17 empty bands) and 16 min (50 empty bands) on 4 vCPUs (AMD EPYC).", "Together these used 90 vCPU-minutes."]}}